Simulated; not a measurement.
{"formula": "NaTiO(PO4)", "space_group": "P2_1/c", "property": "electric field gradients and quadrupole couplings", "method": {"name": "r²SCAN", "program": "dft", "known_error": "In our tests on 74 crystals, 83 quadrupole couplings of various elements lay typically 10% from the measured ones, and within 25% four times in five, though small ones can be far off."}, "notes": ["The gradients are for atoms at rest. Vzz is the tensor's principal value of largest size. A coupling is the size of eQVzz/h, for the isotope's tabulated quadrupole moment Q (Stone, IAEA, INDC(NDS)-0833, 2021). A site's number counts its element's sites in the structure's order.", "The remaining notes are on the crystal's structure and ground state.", "In a wide-gap oxide of Ti, V, Nb, Ta, Mo or W, the gap in r²SCAN is typically 0 to 15% below the measured edge of absorption, by our tests."], "caution": "Some of these results are doubtful; see the notes after them.", "structure": {"cell": {"a": 6.609, "b": 8.505, "c": 7.084, "beta": 115.03}, "sites": [["Na", "4e", 0.249, 0.0799, 0.231], ["Ti", "4e", 0.2518, 0.7433, 0.9851], ["P", "4e", 0.2496, 0.0701, 0.7493], ["O", "4e", 0.0647, 0.1776, 0.5969], ["O", "4e", 0.1582, 0.534, 0.3746], ["O", "4e", 0.2513, 0.681, 0.7509], ["O", "4e", 0.3456, 0.532, 0.1265], ["O", "4e", 0.4297, 0.1811, 0.8998]], "relaxed_in": "r²SCAN", "starting_structure": "a calculated one from the Materials Project"}, "values": {"sites": {"Na": {"Vzz_1e21_V_per_m2": -1.45, "asymmetry": 0.93, "Vzz_axis": "along b (towards a neighbouring O)", "isotope": "23Na", "quadrupole_coupling_size_MHz": 3.65, "highest_NQR_line_MHz": 2.07}, "Ti": {"Vzz_1e21_V_per_m2": -11.0, "asymmetry": 0.25, "isotope": "49Ti", "quadrupole_coupling_size_MHz": 65.7, "highest_NQR_line_MHz": 14.0}, "P": {"Vzz_1e21_V_per_m2": -0.58, "asymmetry": 0.58}, "O1": {"Vzz_1e21_V_per_m2": 9.52, "asymmetry": 0.14, "isotope": "17O", "quadrupole_coupling_size_MHz": 5.89, "highest_NQR_line_MHz": 1.76}, "O2": {"Vzz_1e21_V_per_m2": 9.36, "asymmetry": 0.2, "isotope": "17O", "quadrupole_coupling_size_MHz": 5.79, "highest_NQR_line_MHz": 1.72}, "O3": {"Vzz_1e21_V_per_m2": -0.84, "asymmetry": 0.43, "isotope": "17O", "quadrupole_coupling_size_MHz": 0.521, "highest_NQR_line_MHz": 0.151}, "O4": {"Vzz_1e21_V_per_m2": 9.4, "asymmetry": 0.19, "isotope": "17O", "quadrupole_coupling_size_MHz": 5.82, "highest_NQR_line_MHz": 1.73}, "O5": {"Vzz_1e21_V_per_m2": 9.57, "asymmetry": 0.12, "isotope": "17O", "quadrupole_coupling_size_MHz": 5.92, "highest_NQR_line_MHz": 1.77}}}, "ground_state": {"method": "r²SCAN", "program": "dft", "energy_above_hull_meV_per_atom": 0, "magnetic_order": "none"}, "notes_on_the_results": {"notes": ["Where the asymmetry is near 1, Vzz's sign and axis say little.", "The remaining notes are on the crystal's structure and ground state.", "Learned potentials relaxed some other structures of this formula and put them higher, and DFT didn't calculate them, so one may still be lower."]}, "run_times": {"this_property": ["r²SCAN single point with electric field gradients (32 atoms, 120 k-points): 14 s on 16 vCPUs (AMD EPYC)."]}}